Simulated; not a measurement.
{"formula": "Sn4As3", "space_group": "R-3m", "property": "the optical frequencies, with the atoms that move in each", "method": {"name": "lattice dynamics at Γ, starting from the crystal as relaxed in PBE+D3", "program": "our DFT code", "run_in": "PBE+D3", "as_run": ["Our DFT code calculated the vibrations at Γ by perturbation theory in PBE+D3, for the relaxed crystal."], "in_general": "The harmonic frequencies at the zone centre of the primitive cell are calculated in the ground state's own method and magnetic order, for a metal or an insulator. They leave out the longitudinal shift, anharmonicity and the rest of the zone, so they can't show that a crystal is stable. Against 15 or more crystals' measurements, r²SCAN's and HSE06's highest frequency was typically 2 or 3% off, more if soft. Our DFT code gives the force constants, or VASP the forces on displaced atoms, from which our own scripts take them. The scripts impose the crystal's symmetry and the acoustic sum rule, and find the modes."}, "notes": ["Our DFT code calculated the vibrations at Γ by perturbation theory in PBE+D3, for the relaxed crystal."], "values": {"lowest_optical_vibration_at_Γ_in_cm⁻¹": 56, "highest_vibration_at_Γ_without_the_longitudinal_shift_in_cm⁻¹": 167}, "structure": {"cell": {"a": 4.093, "c": 35.957}, "sites": [["Sn", "6c", 0, 0, 0.136], ["Sn", "6c", 0, 0, 0.2887], ["As", "3a", 0, 0, 0], ["As", "6c", 0, 0, 0.4293]], "relaxed_in": "PBE+D3", "starting_structure": "a calculated one from the Materials Project"}, "notes_on_the_results": {"notes": ["Optical vibrations at Γ in cm⁻¹, each with the element that has the largest share of its kinetic energy: 56 (×2, 80% Sn), 58 (×2, 74% Sn), 80 (73% Sn), 84 (64% Sn), 90 (×2, 92% Sn), 116 (73% As), 117 (×2, 74% As), 135 (77% Sn), 140 (×2, 66% As), 154 (×2, 74% As), 157 (59% Sn), 167 (68% As).", "Each element's frequency in cm⁻¹, if one of its atoms moved in every primitive cell, all in step, with the other atoms held, as a root mean square over sites and directions: Sn 95 and As 121. The root mean square of all the frequencies at Γ, with the three acoustic ones as zero, is 107 cm⁻¹."]}, "run_times": {"this_calculation": ["Our DFT code, PBE+D3 DFPT Γ-point phonons with their ground state (7 atoms, 675 k-points): 6.1 min on 16 vCPUs (Intel Xeon)."]}}